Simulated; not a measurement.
{"formula": "Cs2Mn3Te4", "space_group": "Ibam", "property": "magnetic ground state among collinear orders", "method": {"name": "r²SCAN+rVV10", "program": "dft", "known_error": "On insulators without a U in our tests, it told rightly whether a magnet has a net moment or is an antiferromagnet in 124 of 135, missed measured ordered moments by 0.4 μB on average, and gave an order to 9 of 22 that really have none. Its competing phases and elements may have used one too. Put on one zero, their energies agreed within 0.13 meV per atom in nine of ten, but about one magnetic run in fifty ended in another state."}, "notes": ["The moments are spins alone, and a site's is that within a sphere whose radius is about 0.4 of its atom's shortest bond.", "A label such as Mn1 counts that element's sites, in the structure's order.", "The values with spin–orbit coupling rest on a further run, with no atom moved and the spins started along c. All the others leave it out.", "Without a U, the gap in r²SCAN+rVV10 of a compound with moments on an open d shell can be several times too narrow.", "With spin–orbit coupling a gap in r²SCAN+rVV10 is usually too narrow, so it needn't be nearer the real one than the gap without."], "caution": "Some of these results are doubtful; see the notes after them.", "values": {"magnetic_order": "antiferromagnetic", "kind_of_order_is_decided_in_this_method": true, "net_moment_μB_per_formula_unit": 0.0, "site_moments_μB": {"Mn1": [4.32, -4.32], "Mn2": [4.25, -4.25]}, "with_spin_orbit": {"sizes_of_spin_moments_μB": {"Mn": 4.27}}, "without_it_on_the_same_k_points": {"sizes_of_spin_moments_μB": {"Mn": 4.27}}, "list_of_orders": [{"order": "the ground state's order (spins opposed in all of the Mn2–Mn2 pairs at 3.30 Å, all of the Mn1–Mn2 pairs at 3.40 Å, none of the Mn2–Mn2 pairs at 6.08 Å and all of the Mn1–Mn1 pairs at 7.67 Å)", "energy_meV_per_magnetic_atom": -180}, {"order": "spins opposed in all of the Mn2–Mn2 pairs at 3.30 Å, all of the Mn1–Mn2 pairs at 3.40 Å, none of the Mn2–Mn2 pairs at 6.08 Å and none of the Mn1–Mn1 pairs at 7.67 Å", "energy_meV_per_magnetic_atom": -178}, {"order": "spins opposed in all of the Mn2–Mn2 pairs at 3.30 Å, half of the Mn1–Mn2 pairs at 3.40 Å, all of the Mn2–Mn2 pairs at 6.08 Å and all of the Mn1–Mn1 pairs at 7.67 Å", "energy_meV_per_magnetic_atom": -160}, {"order": "parallel spins", "energy_meV_per_magnetic_atom": 0}]}, "structure": {"cell": {"a": 6.39, "b": 12.702, "c": 15.402}, "sites": [["Cs", "8j", 0.2381, 0.3772, 0], ["Mn", "4a", 0, 0, 0.25], ["Mn", "8g", 0, 0.2552, 0.25], ["Te", "16k", 0.2376, 0.1286, 0.148]], "relaxed_in": "r²SCAN+rVV10", "starting_structure": "a measured one from the Crystallography Open Database"}, "ground_state": {"method": "r²SCAN+rVV10", "program": "dft", "energy_above_hull_meV_per_atom": 0}, "notes_on_the_results": {"notes": ["By their coarse meshes of k-points, the list's energies can be several meV off.", "Spins are opposed in all of the Mn2–Mn2 pairs at 3.20 Å and in all of the Mn1–Mn2 pairs at 3.24 Å.", "This is the lowest state found from 24 collinear starts. The list's distances and energies, per Mn, are from rougher runs with fewer k-points, on the structure relaxed from parallel spins. With the two compared states relaxed and with the full k-points, this state lies 207 meV per Mn below parallel spins. The list leaves out further states, from −160 up."]}}